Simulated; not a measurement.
{"formula": "NaCa2YCl8", "space_group": "P2/m", "property": "spin–orbit splittings at the band edges", "method": {"name": "r²SCAN with spin–orbit coupling", "program": "dft", "known_error": "In our tests on 11 semiconductors with no atom heavier than tellurium, r²SCAN's split-off energies were typically 5% under the measured ones (in Carrier and Wei, arXiv:cond-mat/0403409), while its gaps are usually too narrow, and its spin splittings have had only one test against measurement (Sakano et al., arXiv:1205.3005)."}, "notes": ["The bands, and so the gap, were made self-consistent with spin–orbit coupling, with no atom moved.", "The crystal has an inversion, which with time reversal keeps every level twofold, so no band's spins are split.", "Coordinates of k are in the reciprocal axes of the conventional cell.", "The remaining notes are on the crystal's structure and ground state.", "The gap of a halide in r²SCAN+rVV10 is typically 25 to 35% too narrow, by our tests."], "structure": {"cell": {"a": 6.128, "b": 8.213, "c": 6.448, "beta": 90.36}, "sites": [["Na", "1a", 0, 0, 0], ["Ca", "2l", 0.5, 0.2414, 0.5], ["Y", "1b", 0, 0.5, 0], ["Cl", "2m", 0.2631, 0, 0.3376], ["Cl", "2n", 0.2579, 0.5, 0.3367], ["Cl", "4o", 0.2366, 0.2653, 0.8406]], "relaxed_in": "r²SCAN+rVV10", "starting_structure": "a calculated one from the Alexandria database"}, "values": {"r²SCAN_gap_without_the_coupling_eV": 5.3, "r²SCAN_gap_with_the_coupling_eV": 5.29, "valence_top_at": "zone-boundary point k = (0.5, 0, 0)", "conduction_bottom_at": "Γ", "valence_spin_splitting_meV": 0, "valence_spin_splitting_coefficient_α_eV_Å": 0, "conduction_spin_splitting_meV": 0, "conduction_spin_splitting_coefficient_α_eV_Å": 0}, "ground_state": {"method": "r²SCAN+rVV10", "program": "dft", "energy_above_hull_meV_per_atom": 17, "magnetic_order": "none"}, "notes_on_the_results": {"notes": ["Without the coupling, neither edge is a threefold level that lies clear of the other bands, so no split-off energy is given."]}, "run_times": {"this_property": ["r²SCAN single point, 2 runs (12 atoms): 6 s (36 k-points) and 12 s (108 k-points) on 4 vCPUs (AMD EPYC).", "r²SCAN single point with band energies (12 atoms, 36 k-points, bands at 74 k-points): 5 s on 16 vCPUs (AMD EPYC).", "r²SCAN single point with band energies (12 atoms, 36 k-points, bands at 15 k-points): 8 s on 4 vCPUs (AMD EPYC).", "r²SCAN+SOC single point with band energies (12 atoms, 36 k-points, with a search for the band edges over many further k-points): 14 s on 16 vCPUs (Intel Xeon).", "Together these used 6.8 vCPU-minutes."]}}